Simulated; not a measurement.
{"formula": "Ca3CuNi2(PO4)4", "space_group": "C2/c", "property": "Bader charges", "method": {"name": "r²SCAN+U (U = 3 eV on Cu and 2.4 eV on Ni), with Bader's analysis of the density", "program": "our DFT code", "known_error": "In our tests on over 100 crystals, our DFT code's and VASP's mean charges of an element differed by 0.01 e in the median, and by about 0.3 e at most, in perchlorates, where our DFT code's match a calculation with all the electrons."}, "notes": ["Sites are numbered by element in the order of the structure's list, and are given only where an element's atoms differ by 0.05 e or more.", "A Bader charge is not an oxidation state: in a salt it's usually smaller, and in an alloy it also counts how the atoms share the space.", "Our own script averages the atoms' charges, and gives any maximum of the density on a bond between two like atoms of a non-metal or metalloid to those atoms.", "The remaining notes are on the crystal's structure and ground state.", "In our tests on ten oxides and oxychlorides of divalent Cu, the gap in r²SCAN with a U missed measured ones by 0.4 eV on average, and was from 1.0 too narrow to 0.4 too wide.", "r²SCAN+U can choose the wrong magnetic order, or give one to a crystal that really has none.", "Where Cu is beyond divalent, the gap and the moments can be false: r²SCAN with a U gave both to LaCuO₃, whose films are paramagnetic metals (Wang et al., arXiv:2504.07369, 2025)."], "structure": {"cell": {"a": 17.856, "b": 4.799, "c": 16.811, "beta": 117.87}, "sites": [["Ca", "4e", 0, 0.2049, 0.25], ["Ca", "8f", 0.1552, 0.1948, 0.1386], ["Cu", "4c", 0.25, 0.25, 0], ["Ni", "8f", 0.0968, 0.2081, 0.4671], ["P", "8f", 0.0215, 0.3019, 0.6105], ["P", "8f", 0.2176, 0.2459, 0.3736], ["O", "8f", 0.0169, 0.3753, 0.1204], ["O", "8f", 0.0496, 0.1559, 0.6994], ["O", "8f", 0.0665, 0.2026, 0.9627], ["O", "8f", 0.0912, 0.2556, 0.5813], ["O", "8f", 0.1308, 0.2793, 0.3701], ["O", "8f", 0.217, 0.0669, 0.5478], ["O", "8f", 0.2181, 0.3366, 0.2876], ["O", "8f", 0.2507, 0.0556, 0.8994]], "relaxed_in": "r²SCAN+U (U = 3 eV on Cu and 2.4 eV on Ni)", "starting_structure": "a calculated one from the Open Quantum Materials Database"}, "values": {"mean_charges_e": {"Ca": 1.68, "Cu": 1.27, "Ni": 1.39, "P": 3.87, "O": -1.54}, "charges_of_unlike_sites_e": {"O1": -1.55, "O2": -1.57, "O3": -1.53, "O4": -1.55, "O5": -1.54, "O6": -1.48, "O7": -1.57, "O8": -1.5}, "mean_basin_volumes_Å3": {"Ca": 12.2, "Cu": 11.3, "Ni": 9.6, "P": 2.8, "O": 15.0}}, "ground_state": {"method": "r²SCAN+U", "program": "our DFT code", "energy_above_hull_meV_per_atom": 0, "magnetic_order": "antiferromagnetic"}, "run_times": {"this_property": ["Our DFT code, r²SCAN+U single point with Bader charges (104 atoms, 60 k-points, spin-polarised): 26 min on 32 vCPUs (Intel Xeon)."]}}